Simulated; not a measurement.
{"material": "amorphous Si₇₄Zr₁₆B₁₀ oxide", "family": "silicate glasses and oxynitrides", "design": {"base": "Si", "second": "B", "second_percent": 10, "third": "Zr", "third_percent": 16, "fourth": null, "fourth_percent": 0, "nitrogen": 0}, "nominal_atomic_percent": {"B": 3.39, "O": 66.1, "Si": 25.08, "Zr": 5.42}, "method": "One cell of this glass, which learned potentials quenched from the melt and DFT then relaxed. One cell's values scatter about the glass's. Springs kept the hot anions from pairing. So fast a quench leaves more disorder than a real glass has, and the composition may really crystallise or unmix. VASP then calculated the cells in r²SCAN+rVV10 at one k-point, without spin. A learned potential proposes how the ions follow a strain or a field, and directions in which it slides are pinned. That can leave one cell's modulus a fifth too high. The moduli are Voigt's averages, an upper bound. Neighbours are counted within 1.32 times the cation's usual distance to its three nearest anions, and their means are over the cations. The mean bond length averages each kind of bond's median. The formation energy is from the elements' crystals and molecules, with no correction. The electrons' responses are plain r²SCAN's. The spectrum is of independent electrons on a finer mesh, with the empty bands raised by HSE06's shift. Tauc's line is fitted where α is 30,000 to 200,000 per cm, and no gap is given where it ends well below the cells' lowest transitions. The index is at 633 nm, from ε∞ in a finite field, with that spectrum's dispersion.", "check_against_measurements": {"summary": "Against measurements on dense films and bulk glasses of oxides and oxynitrides, this method's mean error, and its root-mean-square error in a change, were: density 1% low and 5% (45 cases); Young's modulus 18% low and 21% (29 cases); index 1% high and 3% (34 cases); dielectric constant κ 3% low and 37% (76 cases); Tauc gap 13% low and 23% (31 cases, and 1 with no value). Over amorphous materials of all sorts, they were 1% high and 2% for 50 bond lengths, and 1% high and 13% for 53 coordination numbers. No formation energy or thermal conductivity was compared.", "properties": {"density": {"bar": "met", "least_change_taken_as_resolved": "12%"}, "Young's modulus": {"bar": "missed, with an error in a change of 21% (23% among films), against a bar of 11% and 64% for predicting no change", "least_change_taken_as_resolved": "26%"}, "refractive index": {"bar": "missed, with an error in a change of 4.1% among films, against a bar of 3.5% and 19% for predicting no change", "least_change_taken_as_resolved": "7%"}, "dielectric constant κ": {"bar": "missed, with an error in a change of 37% (45% among films), against a bar of 15% and 90% for predicting no change", "least_change_taken_as_resolved": "45%"}, "Tauc gap": {"bar": "missed, with an error in a change of 23%, against a bar of 9% and 39% for predicting no change", "least_change_taken_as_resolved": "26%"}, "mean bond length": {"bar": "missed, with an error in a change of 2.7% among films, against a bar of 2% and 22% for predicting no change", "least_change_taken_as_resolved": "4%"}, "mean coordination number": {"bar": "missed, with an error in a change of 13% (15% among films), against a bar of 10% and 69% for predicting no change", "least_change_taken_as_resolved": "17%"}}}, "caution": "Some of these results are doubtful; see the notes after them.", "atoms_in_the_cell": {"B": 4, "O": 66, "Si": 25, "Zr": 5}, "density_g_per_cm3": 2.808, "youngs_modulus_gpa": 71.95, "mean_coordination": 4.118, "mean_bond_length_angstrom": 1.688, "formation_energy_ev_per_atom": -3.013, "bulk_modulus_gpa": 54.285, "shear_modulus_gpa": 28.125, "failures": [], "structure_from_the_learned_potential": {"cubic_cell_side_angstrom": 11.086, "positions_angstrom": {"B": [[6.468, 3.674, 0.349], [10.737, 5.906, 5.362], [0.57, 7.195, 0.264], [5.778, 7.557, 6.201]], "O": [[4.877, 6.013, 0.789], [7.179, 7.408, 2.754], [2.141, 3.695, 8.33], [2.878, 5.753, 2.384], [6.771, 7.206, 5.306], [5.744, 4.238, 10.402], [7.844, 0.406, 5.491], [2.913, 7.045, 4.741], [7.481, 4.996, 3.749], [1.087, 0.293, 0.682], [10.386, 8.351, 8.255], [6.077, 10.737, 8.409], [3.142, 2.278, 6.308], [4.188, 10.937, 6.51], [3.002, 4.858, 6.168], [10.173, 3.07, 7.976], [5.713, 8.807, 6.733], [2.778, 4.825, 10.812], [10.606, 7.963, 10.924], [1.191, 9.544, 9.529], [0.899, 3.05, 1.693], [9.607, 2.679, 10.643], [4.61, 3.737, 8.039], [1.754, 0.165, 5.646], [6.973, 6.453, 9.921], [10.275, 7.062, 5.919], [0.571, 6.624, 1.505], [8.802, 2.926, 2.649], [5.095, 5.982, 3.701], [4.606, 0.681, 10.425], [7.235, 4.504, 1.128], [4.917, 10.498, 1.975], [10.301, 10.715, 5.14], [0.59, 0.763, 3.301], [9.168, 5.049, 9.477], [4.836, 6.629, 6.498], [9.581, 10.116, 10.072], [9.762, 7.864, 2.801], [7.217, 0.059, 10.684], [5.97, 1.912, 3.432], [2.369, 0.712, 8.263], [0.409, 4.22, 10.047], [2.409, 7.171, 7.408], [6.36, 2.366, 0.636], [2.365, 9.903, 2.588], [7.101, 4.537, 8.014], [8.844, 3.242, 5.631], [3.742, 3.481, 1.557], [0.086, 2.141, 5.626], [10.913, 4.781, 6.122], [4.1, 8.074, 2.547], [3.812, 9.538, 8.662], [8.703, 9.092, 6.358], [11.059, 5.885, 4.025], [6.202, 2.64, 6.428], [3.318, 9.332, 0.186], [4.434, 6.601, 9.427], [8.234, 9.659, 3.76], [8.315, 6.849, 7.708], [2.315, 2.357, 10.673], [8.119, 9.181, 1.11], [2.906, 1.304, 2.07], [1.633, 7.042, 10.545], [9.295, 0.374, 1.242], [9.487, 5.351, 2.001], [6.52, 2.084, 9.001]], "Si": [[8.758, 10.205, 5.193], [5.522, 5.881, 10.36], [1.629, 0.168, 2.19], [6.633, 6.406, 3.898], [6.086, 0.664, 9.681], [3.264, 3.63, 7.167], [0.392, 0.695, 4.968], [10.508, 6.453, 2.611], [9.427, 7.836, 7.066], [3.584, 5.094, 1.103], [8.551, 10.461, 0.205], [8.233, 4.435, 2.399], [8.318, 8.557, 2.586], [10.266, 3.306, 6.346], [3.727, 9.416, 1.759], [6.141, 3.235, 7.926], [2.351, 2.621, 1.236], [3.707, 6.751, 3.362], [1.936, 3.798, 9.895], [2.843, 0.735, 6.712], [7.886, 5.727, 8.776], [4.956, 9.971, 7.564], [3.243, 6.456, 6.234], [10.07, 3.717, 9.47], [10.728, 9.029, 9.686]], "Zr": [[2.866, 7.81, 9.245], [10.148, 2.101, 1.349], [2.623, 11.006, 10.066], [5.124, 1.372, 1.823], [7.308, 2.187, 4.936]]}}, "structure_relaxed_by_dft": {"cubic_cell_side_angstrom": 11.011, "positions_angstrom": {"B": [[6.451, 3.644, 0.319], [10.715, 5.864, 5.367], [0.556, 7.15, 0.262], [5.762, 7.487, 6.175]], "O": [[4.866, 5.968, 0.813], [7.124, 7.279, 2.729], [2.087, 3.674, 8.242], [2.841, 5.661, 2.387], [6.755, 7.096, 5.296], [5.72, 4.23, 10.314], [7.8, 0.459, 5.397], [2.88, 7.052, 4.715], [7.405, 4.875, 3.742], [0.95, 0.36, 0.699], [10.338, 8.345, 8.191], [6.083, 10.686, 8.336], [3.098, 2.279, 6.189], [4.206, 10.89, 6.421], [2.961, 4.852, 6.098], [10.101, 3.008, 7.969], [5.703, 8.75, 6.678], [2.78, 4.777, 10.733], [10.522, 7.94, 10.863], [1.188, 9.532, 9.484], [0.906, 3.067, 1.698], [9.543, 2.6, 10.62], [4.549, 3.69, 7.976], [1.75, 0.113, 5.575], [6.94, 6.461, 9.881], [10.234, 7.029, 5.887], [0.589, 6.588, 1.505], [8.739, 2.84, 2.694], [5.034, 5.91, 3.705], [4.58, 0.711, 10.32], [7.224, 4.453, 1.114], [4.876, 10.407, 1.958], [10.223, 10.595, 5.069], [0.568, 0.792, 3.285], [9.062, 4.974, 9.467], [4.796, 6.587, 6.482], [9.509, 10.098, 10.01], [9.694, 7.782, 2.82], [7.145, 0.053, 10.642], [5.912, 1.947, 3.371], [2.358, 0.743, 8.158], [0.394, 4.193, 10.012], [2.363, 7.157, 7.368], [6.341, 2.331, 0.58], [2.296, 9.801, 2.531], [7.015, 4.573, 7.934], [8.807, 3.29, 5.619], [3.755, 3.419, 1.535], [0.08, 2.097, 5.636], [10.897, 4.754, 6.156], [4.053, 7.986, 2.491], [3.796, 9.532, 8.585], [8.607, 9.045, 6.315], [0.032, 5.819, 4.031], [6.16, 2.675, 6.324], [3.28, 9.274, 0.146], [4.401, 6.587, 9.373], [8.111, 9.565, 3.72], [8.291, 6.82, 7.679], [2.292, 2.321, 10.581], [8.045, 9.046, 1.077], [2.873, 1.25, 2.019], [1.593, 6.97, 10.432], [9.184, 0.314, 1.327], [9.461, 5.266, 2.032], [6.519, 2.104, 8.907]], "Si": [[8.661, 10.141, 5.133], [5.493, 5.873, 10.301], [1.572, 0.155, 2.167], [6.581, 6.301, 3.89], [6.076, 0.697, 9.604], [3.216, 3.613, 7.082], [0.374, 0.669, 4.946], [10.471, 6.384, 2.627], [9.377, 7.812, 7.015], [3.579, 5.038, 1.105], [8.473, 10.368, 0.231], [8.198, 4.354, 2.394], [8.241, 8.448, 2.564], [10.217, 3.289, 6.353], [3.684, 9.336, 1.722], [6.098, 3.245, 7.831], [2.336, 2.599, 1.225], [3.657, 6.69, 3.344], [1.914, 3.776, 9.811], [2.841, 0.735, 6.606], [7.833, 5.711, 8.736], [4.958, 9.928, 7.492], [3.205, 6.446, 6.2], [9.983, 3.657, 9.457], [10.653, 9.01, 9.628]], "Zr": [[2.842, 7.806, 9.197], [10.124, 2.005, 1.387], [2.621, 10.996, 9.957], [5.095, 1.354, 1.772], [7.297, 2.256, 4.832]]}}, "notes_on_the_results": {"known_limit": "Over the 6 cells of amorphous Si₇₄Zr₁₆B₁₀ oxide, 2 of the 20 B atoms have only two neighbours. The learned potential's fast quench often leaves such atoms, so boron's coordination here, and the properties that depend on it, needn't be a real glass's."}, "run_times": ["melt and quench on the learned potential PET-MAD-S 1.6, 6 runs (98 to 100 atoms): 3,098 to 3,326 s each on 4 vCPUs (Intel Xeon).", "r²SCAN+rVV10 relaxation in VASP, 6 runs (98 to 100 atoms): 312 to 757 s each on 16 vCPUs (AMD EPYC).", "r²SCAN response to a field in VASP, 4 runs (98 to 100 atoms): 918 to 2,392 s each on 16 vCPUs (AMD EPYC, Intel Xeon).", "r²SCAN+rVV10 force constants in VASP, 4 runs (98 to 100 atoms): 479 to 672 s each on 16 vCPUs (AMD EPYC, Intel Xeon).", "r²SCAN+rVV10 elastic constants in VASP, 6 runs (98 to 100 atoms): 685 to 1,721 s each on 16 vCPUs (AMD EPYC, Intel Xeon).", "HSE06 levels in VASP, 4 runs (98 to 100 atoms): 134 to 188 s each on 16 vCPUs (AMD EPYC, Intel Xeon).", "r²SCAN optical spectrum in VASP, 4 runs (98 to 100 atoms): 443 to 1,215 s each on 16 vCPUs (AMD EPYC, Intel Xeon).", "r²SCAN response to a field in VASP (again, by damped steps, as the Born charges had missed their sum rule) (100 atoms): 1,841 s on 16 vCPUs (Intel Xeon)."]}